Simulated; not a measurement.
{"what": "The passage of one Mn atom through monolayer h-BN with a six-atom hole (one ring) whose 6 rim atoms each carry one H.", "series": ["Metals through monolayer h-BN with a six-atom hole (one ring) whose 6 rim atoms each carry one H (the metal changes)", "Mn through openings in monolayer h-BN (the opening changes)", "Mn through sheets with a six-atom hole (one ring) whose 6 rim atoms each carry one H (the sheet changes)"], "method": "Plane-wave PAW DFT in our DFT code, with a smooth cutoff about 510 eV, Gaussian smearing of 0.01 eV, a dipole correction and a search for lower electronic states at each minimum and top. Structures, and every value that names no other method, are from r²SCAN+rVV10 on Γ alone, at its own lattice constant. The values of HSE06+rVV10, rev-vdW-DF2, RPBE are single points at those structures, and not their own minima or saddles. HSE06's rVV10 has our DFT code's own fitted damping. RPBE has no dispersion. The periodic cell is neutral, with one guest, and the sheet free-standing, with no substrate, metal film or field. Energies are static, with no zero-point or thermal terms, and with collinear spin and no spin–orbit coupling.", "search": "The learned potential PET-MAD-S 1.6 proposed the structures: it dropped the atom on up to ten spots of each face (or of one, where they're alike) and put it at 16 random places in the sheet, all within 3.5 Å of the defect's middle, and relaxed 1 way through, of which 1 had its minima relaxed in DFT. The minima and tops given here were then relaxed in r²SCAN+rVV10, with every atom free and the cell fixed, the tops by a climbing elastic band. The atom was also dropped into the widest channel in r²SCAN+rVV10 itself. The path is the lowest over all those hops, which may be joined through copies by symmetry. Hops that looked far lower than the highest weren't climbed. No path was tried on which the atom stays behind in place of one of the sheet's, so a lower route may exist.", "lab_check": "The barriers are unchecked, as we found no measured one for a metal's passage through a known opening. Against related measurements, mostly on supported sheets or bulk crystals, r²SCAN+rVV10 missed two of our marks. Taking a top under the free atom's energy plus 0.3 eV as passable, it gave 4 of 5 reported outcomes (3 of them inferred with DFT's help), but not the only one that was blocked, Au at bilayer silica. For K on graphene it gave a binding 46% (0.46 eV) stronger, and a height just over 7% lower, than those on graphite, against marks of 25% and 7%. It met our marks on 6 bond lengths in graphene's holes (1.2% off on average; 4 are EXAFS fits of N-doped carbon powders) and on adatoms' sites and magnetism (5 of 6 right, but not Co's site).", "known_errors": "The search can miss a lower path or minimum. A second one, with other random starts and twice the effort, moved 5 of 58 random cases' barriers by over 0.1 eV: one down by 0.4 eV (53%), and four up by 8 to 14%. Another learned potential led DFT to a barrier over 0.1 eV lower in 2 of 27 (by 4 to 5%), and to such a deeper minimum in 1 of 28 (by 7% of its binding). Cells about twice as large moved 10 barriers by 0.05 eV on average (1.5% of their mean, but 45% of the smallest), and their binding energies by up to 7%, though the cases that depend most on the k-mesh weren't among them. In 4 cases VASP, on the same structures, differed by up to 0.02 eV in the barrier (at most 8%) and up to 0.13 eV in the binding energy (29% of that one).", "definitions": "A minimum counts if the guest has pulled none of the sheet's atoms from its place and lies within 4.3 Å of the defect's axis, or else only where no other was found. A landing is the lowest such one that an atom dropped from that side relaxed into, which can lie within the sheet, or at which the proposed paths stopped at over 0.5 Å from the middle on that side, if the way from there has the same top. A barrier is the path's top over that landing, so it leaves out the energy to get away again afterwards. The binding energy is the free atom's and the empty sheet's, less that of the deepest minimum that counts, which needn't lie on the path. A height is over the sheet's middle plane, as that lies about the atom. The solid metal is Mn started in its antiferromagnetic γ form, which in r²SCAN+rVV10 slides to bcc.", "empty_sheet": {"cell": "B33N33H6", "unstrained_lattice_constant_A": 2.499, "faces_are_alike": true, "widest_straight_channel_radius_to_the_nuclei_A": 1.73, "buckling_A": 0.03, "cell_moment_muB": {"r²SCAN+rVV10": 0.0, "HSE06+rVV10": 0.0, "rev-vdW-DF2": 0.0, "RPBE": 0.0}, "highest_filled_and_lowest_empty_level_from_the_upper_vacuum_eV": {"r²SCAN+rVV10": [-6.09, -1.19], "HSE06+rVV10": [-6.64, -1.07]}, "about": "This is the lowest form that was found from starts near the plain cut. One whose atoms have hopped to other sites could be lower.", "largest_move_as_the_opening_relaxed_A": 0.18}, "free_atom_moment_muB": {"r²SCAN+rVV10": 5.0, "HSE06+rVV10": 5.0, "rev-vdW-DF2": 5.0, "RPBE": 5.0}, "energies": {"barrier_from_above_eV": {"r²SCAN+rVV10": 1.28, "HSE06+rVV10": 1.87, "rev-vdW-DF2": 1.23, "RPBE": 1.31}, "binding_energy_eV": {"r²SCAN+rVV10": 0.19, "HSE06+rVV10": 0.19, "rev-vdW-DF2": 0.15, "RPBE": -0.09}, "top_over_the_free_atom_eV": {"r²SCAN+rVV10": 1.09, "HSE06+rVV10": 1.68, "rev-vdW-DF2": 1.08, "RPBE": 1.39}, "deepest_minimum_over_the_solid_metal_eV": {"r²SCAN+rVV10": 3.27}, "top_over_the_solid_metal_eV": {"r²SCAN+rVV10": 4.55}, "deepest_minimum_over_an_adatom_on_the_perfect_sheet_eV": {"r²SCAN+rVV10": -0.02, "HSE06+rVV10": -0.01, "rev-vdW-DF2": 0.01, "RPBE": 0.01}, "top_over_an_adatom_on_the_perfect_sheet_eV": {"r²SCAN+rVV10": 1.26, "HSE06+rVV10": 1.86, "rev-vdW-DF2": 1.24, "RPBE": 1.32}}, "agreement": {"barrier_from_above": "The 4 functionals span 0.64 eV (50% of r²SCAN+rVV10's value), and agree on the sign.", "binding_energy": "The 4 functionals span 0.28 eV (147% of r²SCAN+rVV10's value), and differ in sign.", "top_over_the_free_atom": "The 4 functionals span 0.60 eV (55% of r²SCAN+rVV10's value), and agree on the sign."}, "rates": {"about": "log₁₀ of the passages a second of an atom at the upper landing, by Arrhenius's law with an assumed, and not calculated, attempt frequency of 10¹³ per second. It leaves out getting away on the far side, and the atom's leaving by easier ways.", "at_100_C": {"r²SCAN+rVV10": -4.3, "HSE06+rVV10": -12.3, "rev-vdW-DF2": -3.6, "RPBE": -4.7, "spread_in_decades": 8.6}, "at_400_C": {"r²SCAN+rVV10": 3.4, "HSE06+rVV10": -1.0, "rev-vdW-DF2": 3.8, "RPBE": 3.2, "spread_in_decades": 4.8}}, "landing_from_above": {"height_A": 2.89, "nearest_neighbours_A": {"H": [3.44, 3.45, 3.47, 3.49, 3.51, 3.56], "N": [4.03], "B": [4.06, 4.1]}, "guest_hirshfeld_moment_muB": 5.03, "guest_bader_charge_e": 0.07, "largest_move_of_a_sheet_atom_A": 0.2, "cell_moment_muB": {"r²SCAN+rVV10": 5.0, "HSE06+rVV10": 5.0, "rev-vdW-DF2": 5.0, "RPBE": 5.0}, "highest_filled_and_lowest_empty_level_from_the_upper_vacuum_eV": {"r²SCAN+rVV10": [-4.54, -2.75], "HSE06+rVV10": [-4.71, -1.59]}}, "top_of_the_path": {"height_A": 0.65, "nearest_neighbours_A": {"H": [1.85, 2.02], "N": [2.2]}, "guest_hirshfeld_moment_muB": 4.68, "guest_bader_charge_e": 0.42, "largest_move_of_a_sheet_atom_A": 2.02, "cell_moment_muB": {"r²SCAN+rVV10": 5.0, "HSE06+rVV10": 5.0, "rev-vdW-DF2": 5.0, "RPBE": 5.0}, "highest_filled_and_lowest_empty_level_from_the_upper_vacuum_eV": {"r²SCAN+rVV10": [-2.92, -2.0], "HSE06+rVV10": [-3.11, -1.86]}, "energy_of_bending_the_sheet_alone_eV": 1.56}, "path": {"about": "From above to below, in r²SCAN+rVV10. Energies count from the landing from above, and the images' include the smearing's entropy.", "steps": [{"minimum_eV": 0.0, "height_A": 2.89, "nearest_neighbours_A": {"H": [3.44, 3.45, 3.47, 3.49, 3.51, 3.56], "N": [4.03], "B": [4.06, 4.1]}}, {"hop": "climbed", "top_eV": 1.28, "images_height_A": [2.89, 1.76, 2.7, 1.03, 2.88, 1.55, 0.65, -1.0, -1.61], "images_eV": [0.0, 0.03, 0.03, 0.99, 0.0, 0.05, 1.28, 0.31, 0.03], "images_cell_moment_muB": [5.0, 5.0, 5.0, 5.0, 5.0, 5.0, 5.0, 5.0, 5.0], "its_dips_relaxed": [{"minimum_eV": 0.0, "height_A": 2.89, "nearest_neighbours_A": {"H": [3.44, 3.47, 3.48, 3.48, 3.49, 3.54], "B": [4.01, 4.18, 4.19], "N": [4.07, 4.08]}}]}, {"minimum_eV": 0.03, "height_A": -1.61, "nearest_neighbours_A": {"H": [2.17], "B": [2.24]}}, {"hop": "climbed", "top_eV": 1.19, "images_height_A": [-1.61, -1.26, -0.51, -0.55, -0.43, 0.41, 0.85, 1.36, 1.61], "images_eV": [0.03, 0.13, 1.19, 0.92, 0.77, 0.66, 0.54, 0.09, 0.03], "images_cell_moment_muB": [5.0, 5.0, 5.0, 3.0, 5.0, 5.0, 5.0, 5.0, 5.0]}, {"minimum_eV": 0.03, "height_A": 1.61, "nearest_neighbours_A": {"H": [2.17], "B": [2.24]}}, {"hop": "a copy of another by symmetry", "top_eV": 1.28, "images_height_A": [1.61, 1.0, -0.65, -1.55, -2.88, -1.03, -2.7, -1.76, -2.89], "images_eV": [0.03, 0.31, 1.28, 0.05, 0.0, 0.99, 0.03, 0.03, 0.0], "images_cell_moment_muB": [5.0, 5.0, 5.0, 5.0, 5.0, 5.0, 5.0, 5.0, 5.0], "its_dips_relaxed": [{"minimum_eV": 0.0, "height_A": -2.89, "nearest_neighbours_A": {"H": [3.44, 3.47, 3.48, 3.48, 3.49, 3.54], "B": [4.01, 4.18, 4.19], "N": [4.07, 4.08]}}]}, {"minimum_eV": 0.0, "height_A": -2.89, "nearest_neighbours_A": {"H": [3.44, 3.45, 3.47, 3.49, 3.51, 3.56], "N": [4.03], "B": [4.06, 4.1]}}], "crosses_this_far_from_the_axis_A": 0.9}, "structures": {"about": "Cartesian positions in Å, from r²SCAN+rVV10, of the guest and of 24 of the sheet's atoms about its way.", "cell": [[14.996, 0.0, 0.0], [-7.498, 12.987, 0.0], [0.0, 0.0, 14.0]], "empty": ["B -1.25 3.62 0.00", "N 0.00 2.95 0.00", "B 2.51 -2.89 0.01", "N 2.56 -1.48 0.01", "B 2.53 1.46 0.01", "N 3.75 0.73 0.01", "B 1.25 3.62 0.00", "N 2.51 2.89 0.01", "B 3.76 -0.72 0.01", "N -3.75 0.73 -0.01", "B -2.51 -2.89 -0.01", "N -1.25 -3.62 -0.01", "B -3.76 -0.72 -0.01", "N -2.56 -1.48 -0.02", "B -2.53 1.46 -0.01", "N -2.51 2.89 0.00", "B 0.00 -2.92 0.00", "N 1.25 -3.62 0.00", "H 0.00 -1.73 -0.01", "H -1.69 -0.97 -0.02", "H -1.50 0.86 -0.01", "H 0.00 1.95 0.01", "H 1.50 0.86 0.01", "H 1.69 -0.97 0.02"], "landing_from_above": ["Mn 0.16 -0.08 2.84", "B -1.25 3.62 0.02", "N 0.00 2.95 0.02", "B 2.51 -2.89 -0.06", "N 2.56 -1.48 -0.09", "B 2.53 1.46 -0.07", "N 3.75 0.73 -0.04", "B 1.25 3.62 0.01", "N 2.51 2.89 -0.01", "B 3.76 -0.72 -0.05", "N -3.75 0.73 -0.01", "B -2.51 -2.89 -0.04", "N -1.25 -3.62 -0.05", "B -3.76 -0.72 -0.02", "N -2.56 -1.48 -0.04", "B -2.53 1.46 -0.03", "N -2.51 2.89 0.01", "B 0.00 -2.92 -0.11", "N 1.25 -3.62 -0.06", "H 0.00 -1.73 -0.20", "H -1.69 -0.97 -0.07", "H -1.50 0.87 -0.10", "H 0.00 1.95 0.01", "H 1.50 0.87 -0.18", "H 1.69 -0.97 -0.12"], "top_of_the_path": ["Mn 0.59 -0.54 0.88", "B -1.26 3.61 -0.17", "N -0.01 2.94 -0.12", "B 2.51 -2.92 0.36", "N 2.56 -1.51 0.81", "B 2.50 1.46 0.45", "N 3.74 0.71 0.41", "B 1.24 3.61 0.02", "N 2.48 2.88 0.17", "B 3.78 -0.72 0.47", "N -3.78 0.74 -0.36", "B -2.51 -2.88 -0.27", "N -1.24 -3.58 -0.14", "B -3.78 -0.72 -0.36", "N -2.58 -1.47 -0.44", "B -2.56 1.47 -0.42", "N -2.53 2.90 -0.27", "B 0.02 -2.87 -0.11", "N 1.26 -3.59 0.17", "H 0.12 -1.77 -0.65", "H -1.72 -0.95 -0.48", "H -1.53 0.89 -0.62", "H 0.01 1.93 -0.21", "H 1.54 1.03 1.10", "H 2.42 -1.49 1.82"]}, "run_times": ["relaxation with r²SCAN+rVV10 in our DFT code (2 atoms): 4 s on 8 vCPUs (AMD EPYC).", "starting structures, relaxed by the learned potential PET-MAD-S 1.6 (72 atoms): 82 s on 4 vCPUs (AMD EPYC).", "r²SCAN+rVV10 relaxations in our DFT code, with searches for lower electronic states, 11 runs (72 to 73 atoms): 33 to 383 s each on 16 vCPUs (AMD EPYC).", "a search for resting places and paths, by the learned potential PET-MAD-S 1.6 (73 atoms): 606 s on 8 vCPUs (AMD EPYC).", "r²SCAN+rVV10 climbing elastic band in our DFT code, with a search for lower electronic states at its top, 4 runs (73 atoms): 1,119 to 2,171 s each on 16 vCPUs (AMD EPYC).", "single points in our DFT code, with searches for lower electronic states, by r²SCAN+rVV10, rev-vdW-DF2, RPBE, 4 runs (1 to 73 atoms): 64 to 247 s each on 16 vCPUs (AMD EPYC).", "HSE06+rVV10 single point in our DFT code, started from r²SCAN+rVV10's, with searches for lower electronic states, 4 runs (1 to 73 atoms): 12 to 22 s each on one H200.", "single points in our DFT code, with searches for lower electronic states, by r²SCAN+rVV10 (72 atoms): 30 s on 16 vCPUs (AMD EPYC).", "r²SCAN+rVV10 relaxation of the solid metal in our DFT code (2 atoms): 24 s on 8 vCPUs (AMD EPYC)."]}